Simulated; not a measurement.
{"formula": "AuSn", "space_group": "Fm-3m", "property": "electron–phonon coupling and superconductivity", "method": {"name": "An attempt at harmonic phonons and their coupling to the electrons by linear response in r²SCAN, without spin–orbit coupling, and then at the isotropic Eliashberg equations, with an assumed μ* of 0.13, the conventional value (arXiv:cond-mat/9604124), which we take at the phonons' root mean square energy", "program": "dft", "known_error": "In our tests, several metals that have been made had an imaginary phonon in PBEsol, and of the 48 that didn't, three had one in r²SCAN."}, "notes": ["The DFT code relaxed the crystal again in r²SCAN, where its volume is the same. Linear response gave its harmonic phonons and their coupling to the electrons, on a mesh that stands for a supercell 28 Å wide. The electrons' smearing of 0.4 eV, with which the phonons were calculated, can hide a weak charge-density wave. For the sums over the Fermi surface, the phonons and their coupling were interpolated onto a much denser mesh.", "Spin–orbit coupling is left out, which may matter with Au."], "caution": "Some of these results are doubtful; see the notes after them.", "values": {"electron_phonon_coupling_lambda": null, "superconducting_temperature_K": null}, "structure": {"cell": {"a": 5.692}, "sites": [["Au", "4a", 0, 0, 0], ["Sn", "4b", 0.5, 0.5, 0.5]], "relaxed_in": "r²SCAN", "starting_structure": "a calculated one from the Open Quantum Materials Database"}, "ground_state": {"method": "r²SCAN", "program": "dft", "energy_above_hull_meV_per_atom": 43, "magnetic_order": "none"}, "notes_on_the_results": {"notes": ["No value is given. Its phonons are all real on one set of meshes, but weren't settled on earlier ones, and no wider mesh has confirmed them. There were 5 runs, in which the phonons' mesh, the k-points and the Fermi surface's mesh stood for supercells of the following widths. At 12, 36 and 97 Å, the softest phonons depended much on their interpolation, and λ was 0.93. At 16, 32 and 113 Å, some phonons came out imaginary between the calculated wavevectors, and λ was 0.83. At 20, 40 and 113 Å, some phonons came out imaginary between the calculated wavevectors, and λ was 0.82. At 24, 48 and 113 Å, some phonons came out imaginary between the calculated wavevectors. At 28, 56 and 113 Å, the softest phonons depended much on their interpolation, and λ was 0.94. No larger mesh was tried, by our limits on a calculation's memory and time.", "The run's numbers follow all the same. They may be far off.", "Coupling: λ = 0.94, with 0.44 states per eV per atom at r²SCAN's Fermi level. The phonons that couple have a logarithmic mean of 4.6 meV and a root mean square of 7.8 meV, so λ⟨ω²⟩ = 57 meV². That product goes inversely as the mass of the atoms that move, so it weighs light atoms most, and compares the strength of scattering only between crystals of like masses. The highest phonon is 15.7 meV.", "Phonons under 5.0 meV give half of λ. By wavevector, the 35% of the zone that couples most strongly gives half. The three lowest of the 6 branches give 79%. By the atoms that move, Au gives 0.53 and Sn gives 0.41.", "Transition: the isotropic Eliashberg equations give 2.8 K with an assumed repulsion of μ* = 0.13 at the phonons' root mean square energy, 3.5 K with 0.10 and 2.2 K with 0.16. McMillan's formula gives 2.8 K, and Allen and Dynes's 3.0 K.", "The anisotropic equations, which let the gap vary over the Fermi surface as it can in a clean crystal, and follow the density of states away from the Fermi level, give 2.8 K. At a quarter of that temperature, the middle 90% of the states at the Fermi level have gaps of 0.37 to 0.51 meV, a spread of 29% of their mean.", "The coupling makes the electrons 1 + λ = 1.94 times as heavy, and with that their heat capacity over the temperature is γ = 4.02 mJ/(mol K²) per formula unit. The bands alone give a plasma energy of E = 10.3 eV and a Fermi speed of v = 1.46 × 10⁶ m/s, in the mean over directions. Without defects, the London penetration depth is then ħc√(1 + λ)/E = 27 nm. Mitrović's fit gives a superconducting gap of Δ = 0.457 meV for the isotropic transition, and so a coherence length of ħv/(πΔ(1 + λ)) = 344 nm.", "With an eighth of the points on the mesh for the Fermi surface, λ comes out 1% higher, and the transition within 0.1 K. The full mesh's density of states is within 3% of the converged one. These numbers are from the run at 28, 56 and 113 Å. Plainly interpolated, some phonons would be imaginary, and only their correction on a finer mesh of k-points makes them real, so λ is rougher than usual.", "The remaining notes are on the crystal's structure and ground state.", "The crystal lies 43 meV per atom above another structure of this formula, a measured one (COD 1510301) in space group P6_3/mmc."]}, "run_times": {"this_property": ["r²SCAN single point (2 atoms, 6×6×6 k-mesh): 4 s on 4 vCPUs (Intel Xeon).", "r²SCAN relaxation, 2 runs (2 atoms, 2 steps): 7 s (2,000 k-points) and 9 s (17×17×17 k-mesh) on 4 vCPUs (Intel Xeon).", "r²SCAN DFPT electron–phonon coupling with its ground state, Boltzmann resistivity and Eliashberg equations, 3 runs (2 atoms): from 82 s (10×10×10 k-mesh, 5×5×5 q-mesh, 28×28×28 fine k- and q-mesh) to 3.5 min (9×9×9 k-mesh, 3×3×3 q-mesh, 24×24×24 fine k- and q-mesh) on 16 vCPUs, summing to 7.0 min.", "r²SCAN DFPT electron–phonon coupling with its ground state, Boltzmann resistivity and Eliashberg equations (2 atoms, 14×14×14 k-mesh, 7×7×7 q-mesh, 28×28×28 fine k- and q-mesh): 4.2 min on 60 vCPUs (AMD EPYC).", "r²SCAN DFPT electron–phonon coupling with its ground state, Boltzmann resistivity and Eliashberg equations, completed despite an imaginary phonon (2 atoms, 12×12×12 k-mesh, 6×6×6 q-mesh, 28×28×28 fine k- and q-mesh): 2.8 min on 60 vCPUs (AMD EPYC).", "Together these used 8.9 vCPU-hours."]}}